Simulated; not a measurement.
{"formula": "CaMo2O(PO4)2", "space_group": "Pnma", "property": "relaxed structure and formation energy", "method": {"name": "r²SCAN+U (U = 2.7 eV on Mo)", "program": "our DFT code", "known_error": "On oxides and halides with a U in our tests, it missed measured formation enthalpies by 0.03 eV per atom and volumes by 1% on average. Its competing phases and elements may have used any of our builds. Put on one zero, their energies agreed within 0.13 meV per atom in nine of ten, but about one magnetic run in fifty ended in another state."}, "notes": ["The hull is built from a list of measured and predicted phases of these elements, in the same method. Most of those were relaxed by a learned potential and then loosely by DFT, which in a few left the potential's cell as it was.", "The energies of the metals with a U, and of O₂, F₂ and Cl₂, each have a shift that is fitted to measured formation enthalpies.", "A label such as Mo1 counts that element's sites, in the structure's order.", "The formation energy is relative to fcc Ca, Mo's fitted energy, black P (measured enthalpies usually start from red P or else from white P, which lies higher) and O₂'s fitted energy.", "Our list of phases has no other structure of this formula, so none was compared.", "The relaxed crystal is itself among the listed phases, one from the Materials Project.", "In r²SCAN+U, our DFT code puts Mo₂O₃, of which our lists have no measured sample, 0.2 eV per Mo below a mixture of Mo and MoO₂, with the metal at its fitted energy. VASP, whose U acts on other orbitals, puts it 0.1 eV above. So the energy of a reaction in which trivalent Mo changes its valence is unsure by a few tenths of an eV per Mo, which can bear on the energy above the hull.", "The gap in r²SCAN+U may be too narrow, but a U on Mo or W can also open a gap in a crystal that is really a metal.", "r²SCAN+U can choose the wrong magnetic order, or give one to a crystal that really has none."], "caution": "Some of these results are doubtful; see the notes after them.", "structure": {"cell": {"a": 14.896, "b": 6.663, "c": 7.229}, "sites": [["Ca", "4c", 0.2186, 0.25, 0.0979], ["Mo", "4a", 0, 0, 0], ["Mo", "4c", 0.1229, 0.25, 0.6357], ["P", "4c", 0.3089, 0.25, 0.5977], ["P", "4c", 0.4262, 0.25, 0.1249], ["O", "4c", 0.0634, 0.25, 0.8862], ["O", "4c", 0.2396, 0.25, 0.4371], ["O", "4c", 0.2496, 0.25, 0.7738], ["O", "4c", 0.4799, 0.25, 0.312], ["O", "4c", 0.4914, 0.25, 0.9668], ["O", "8d", 0.1339, 0.5582, 0.0961], ["O", "8d", 0.1375, 0.5685, 0.6238]], "relaxed_in": "r²SCAN+U (U = 2.7 eV on Mo)", "before_relaxation": {"source": "a calculated one from the Alexandria database", "space_group": "Pnma", "cell": {"a": 15.086, "b": 6.746, "c": 7.412}, "sites": [["Ca", "4c", 0.2206, 0.25, 0.0922], ["Mo", "4a", 0, 0, 0], ["Mo", "4c", 0.1232, 0.25, 0.6337], ["P", "4c", 0.3088, 0.25, 0.5973], ["P", "4c", 0.427, 0.25, 0.1269], ["O", "4c", 0.0638, 0.25, 0.885], ["O", "4c", 0.2399, 0.25, 0.4387], ["O", "4c", 0.2501, 0.25, 0.7714], ["O", "4c", 0.4785, 0.25, 0.3133], ["O", "4c", 0.4936, 0.25, 0.9748], ["O", "8d", 0.1344, 0.5583, 0.0961], ["O", "8d", 0.1367, 0.5697, 0.6221]]}}, "values": {"formation_energy_eV_per_atom": -2.573, "energy_above_hull_meV_per_atom": 0, "band_gap_eV": 3.15, "gap_is_direct": true, "least_direct_gap_eV": 3.15, "density_g_per_cm3": 4.05, "volume_Å3_per_atom": 12.81, "magnetic_order": "antiferromagnetic", "kind_of_order_is_decided_in_this_method": true, "net_moment_μB_per_formula_unit": 0.0, "dimensions_of_bonding": 3, "is_polar": false, "nearest_neighbours_Å": {"P–O": 1.5, "Mo–O": 2.02, "Ca–O": 2.39}, "neighbours": {"Ca": "7 O (6 at 2.39 to 2.47 and 1 at 2.77 Å)", "Mo1 and Mo2": "6 O at 2.02 to 2.25 Å [MoO₆ octahedron, uneven bonds, angles 67 to 120°]", "P1 and P2": "4 O at 1.50 to 1.57 Å", "O1": "3 Mo (1 at 2.02 and 2 at 2.08 Å) and 1 Ca at 2.77 Å", "O2, O3, O6 and O7": "1 P at 1.54 to 1.55 Å, 1 Mo at 2.14 to 2.25 Å and 1 Ca at 2.39 to 2.47 Å", "O4": "1 P at 1.57 Å and 2 Mo at 2.17 Å", "O5": "1 P at 1.50 Å and 1 Mo at 2.09 Å (P–O–Mo 151°)"}, "shortest_distances_of_other_pairs_Å": {"Ca–P": 3.1, "Mo–Mo": 3.33, "Ca–Mo": 3.63}, "lowest_mixture_of_other_formulas": [{"formula": "MoPO4", "space_group": "Cmcm", "share_of_atoms": 0.571, "formation_energy_eV_per_atom": -2.339, "structure_is_by_analogy": true}, {"formula": "Ca3(PO4)2", "space_group": "R3", "share_of_atoms": 0.309, "formation_energy_eV_per_atom": -3.229, "structure_is_from": "the Materials Project"}, {"formula": "Mo2O3", "space_group": "R-3c", "share_of_atoms": 0.119, "formation_energy_eV_per_atom": -1.926, "structure_is_by_analogy": true}], "energy_above_that_mixture_meV_per_atom": -7}, "notes_on_the_results": {"notes": ["DFT reaches this structure both by itself and after a learned potential has taken the relaxation's first steps. No distortion of lower symmetry was looked for, except any that an order of spins or orbitals brings, so the crystal may be unstable against one.", "Through its 7 O, Ca shares edges with 3 Mo and 1 P, and corners with 3 Mo and 4 P. Through its 6 O, Mo1 shares edges with 2 Ca and 2 Mo, and corners with 2 Mo (Mo–O–Mo 124°) and 4 P. Through its 6 O, Mo2 shares edges with 1 Ca and 1 P, and corners with 3 Ca, 2 Mo (Mo–O–Mo 124°) and 3 P. Through its 4 O, P1 shares an edge with 1 Mo, and corners with 4 Ca and 2 Mo. Through its 4 O, P2 shares an edge with 1 Ca, and corners with 5 Mo.", "In rougher runs, whose k-points may differ, another magnetic order lies only 2.3 meV per Mo above the one that is given, and has a gap in r²SCAN+U that is about 0.4 eV wider.", "Occupations of the d shells' natural orbitals, out of 1 for each spin, with U = 2.7 eV on Mo: Mo1, majority 0.99 × 2, 0.97, 0.30, 0.25 and minority 0.27, 0.21, 0.12, 0.08, 0.07; Mo2, majority 0.98 × 3, 0.29, 0.26 and minority 0.25, 0.23, 0.11, 0.09 × 2.", "The band gap is direct, at the zone-boundary point k = (0.5, 0, 0). Here k is in the reciprocal axes of the conventional cell.", "A U works against bonds between atoms of Mo or W, and favours moments in their place. In our tests the U stretched the Mo–Mo pairs of four halides 0.6 to 0.7 Å beyond their measured lengths, which r²SCAN alone missed by 0.2 to 0.3. It stretched two other crystals' by 0.2, and left several as they were. In this crystal, atoms of Mo or W have moments, and their polyhedra share edges or faces. Not all such neighbours really bond. But if these do, their moments, their couplings and the gap may be false, and a form with shorter bonds may be more stable. An oxide may also seem much more stable than it is: of 36 with such moments, the U lowered the energy above the hull in 28, and by over 100 meV per atom in 11."]}, "run_times": {"relaxation_and_ground_state": ["The learned potential PET-MAD, first guess at the structure, which DFT may not use (56 atoms): 23 s on 4 vCPUs (AMD EPYC).", "Our DFT code, r²SCAN+U single point, 37 runs (spin-polarised): from 13 s (56 atoms, 18 k-points) to 2.2 min (112 atoms, 8 k-points, light settings) on 16 vCPUs, summing to 31 min.", "Our DFT code, r²SCAN+U single point (56 atoms, 18 k-points, light settings): 52 s on 4 vCPUs (Intel Xeon).", "Our DFT code, r²SCAN+U relaxation, 4 runs (56 atoms, spin-polarised): from 46 s (8 k-points, 6 steps) to 98 s (18 k-points, 6 steps) on 16 vCPUs (Intel Xeon), summing to 4.5 min.", "Our DFT code, r²SCAN+U single point with band energies, 2 runs (56 atoms, 60 k-points, spin-polarised): 72 s (bands at 5 k-points) and 2.5 min (bands at 44 k-points) on 16 vCPUs (Intel Xeon).", "Together these used 11 vCPU-hours."]}}